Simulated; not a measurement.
{"material": "amorphous Ta₂O₅ on monolayer WS₂", "family": "amorphous insulators on monolayer channels", "design": {"channel": "WS2", "host": "Ta", "guest": null, "share": 0.4, "nitrogen": 0}, "what": "one periodic stack of amorphous Ta₂O₅ and monolayer WS₂, with two interfaces", "formula": "Ta30W12H8O79S24", "method": "A stack is periodic, with one perfect trigonal prismatic sheet of 12 formula units between the two faces of a film of the insulator. The film was melted and quenched alone by the learned potential PET-MAD, with every mass set to 25 u, and four hydrogens on each face, which extra anions balance (two H₂O in an oxide). Restraints kept it within 21 Å, the anions apart, and each hydrogen on an anion near its face. That potential, with D3's dispersion, laid the sheet on the film and set the stack's height. Then r²SCAN+rVV10 relaxed its atoms for up to about eight steps at Γ, and r²SCAN at one other k-point lined up the sheet and the film's middle by the potentials at their atoms. The insulator's edges are medians over 6 cells of the glass alone, which PET-MAD quenched and r²SCAN relaxed. They are from PBE0 with 1/ε∞ of exact exchange, in one snapshot of PET-MAD's zero-point and 300 K vibrations. The sheet is cut from the 2H crystal, as r²SCAN+rVV10 relaxes that. Its edges are the free sheet's in HSE06, each moved as spin–orbit coupling moves r²SCAN's. The code is our DFT code, but for the crystal, the spin–orbit shifts and the glass's ε∞, which are VASP's.", "check_against_measurements": {"summary": "This method failed its check, against 20 barriers for holes by photoemission on MoS₂ and WS₂ of one or more layers. A change of insulator was 1.31 eV off (root mean square), where 0.5 was allowed and predicting no change gives 1.28. The values were 1.0 eV off, and the worst, one each of TiO₂ and ZnO, 2.5 eV. Three changes of channel on silica were 0.95 eV off, against 0.57. Six conduction edges by internal photoemission were from 0.4 eV too low to 1.4 eV too high. These figures are from before hydrogen was tethered to the anions in the melt. The channel's gap, which the barrier for electrons subtracts, is unchecked, as are the density, the permittivity and the bonds.", "properties": {}}, "caveats": ["The barriers rest on the dipoles of the film's faces, which the potential and the assumed amount of hydrogen set, and the standard errors leave that out. The potential feels no long-range field, and nothing keeps a film unpolarised. So a stack's barriers are for the film's middle, between faces whose own can differ by 2 eV. An insulator that is grown on a sheet may meet it quite differently, and its screening of the sheet's gap isn't included.", "A stack has a gap if r²SCAN gives it over 0.3 eV at its one k-point. The others are averaged in, and the mean is unsound if they are the majority.", "By our own rule, a cell is partly crystallised if its cations' strongest Bragg peak is over half a perfect crystal's. Glassy ones have 0.15 to 0.4 of it, and some lie between.", "The hybrid's gaps of these glasses can miss those of real films by about 2 eV either way. Silica's is 9.9 eV against a measured 8.9 (Afanas'ev and Stesmans, 2000).", "The quick quench leaves defects in some films, such as molecules of water, or silicon with under four anions."], "this_stack": {"electron_barrier_ev": 0.706, "hole_barrier_ev": 2.883, "r2scan_gap_at_one_k_point_ev": 2.236}, "mean_of_all_stacks": {"electron_barrier_ev": 0.721, "hole_barrier_ev": 2.868, "percent_with_a_gap": 100.0}, "partly_crystallised": false, "strongest_bragg_peak_of_the_cations": 0.336, "closest_pair_across_without_hydrogen": {"atoms": "S–O", "angstrom": 2.88}, "hydrogens_on_no_anion": 0, "oxygens_with_two_or_more_hydrogens": 2, "quench_ps": 14.1, "structure_from_learned_potential": {"lattice_angstrom": [[10.97, 0.0, 0.0], [-5.485, 9.5, 0.0], [0.0, 0.0, 26.55]], "sites_fractional": [["W", 0.1898, 0.6701, 0.0569], ["S", 0.8584, 0.3356, 0.0001], ["S", 0.8567, 0.3362, 0.1165], ["W", 0.3559, 0.0025, 0.0567], ["S", 0.0217, 0.668, 0.998], ["S", 0.0227, 0.67, 0.1156], ["W", 0.1899, 0.1692, 0.0564], ["S", 0.8554, 0.8356, 0.9979], ["S", 0.8563, 0.8366, 0.1157], ["W", 0.3565, 0.5034, 0.057], ["S", 0.0224, 0.1698, 0.9981], ["S", 0.0243, 0.1692, 0.115], ["W", 0.5218, 0.8354, 0.057], ["S", 0.1891, 0.5026, 0.9983], ["S", 0.1903, 0.504, 0.116], ["W", 0.5231, 0.3365, 0.057], ["S", 0.1894, 0.0025, 0.9977], ["S", 0.1889, 0.003, 0.1152], ["W", 0.6892, 0.6693, 0.057], ["S", 0.357, 0.3366, 0.998], ["S", 0.3558, 0.3358, 0.1155], ["W", 0.8563, 0.0021, 0.0569], ["S", 0.5228, 0.6695, 0.998], ["S", 0.5228, 0.6698, 0.1159], ["W", 0.6897, 0.1696, 0.0576], ["S", 0.3561, 0.8362, 0.9978], ["S", 0.3559, 0.8368, 0.1157], ["W", 0.8562, 0.5025, 0.0573], ["S", 0.5243, 0.1703, 0.9984], ["S", 0.5222, 0.1697, 0.1158], ["W", 0.0223, 0.8358, 0.0566], ["S", 0.6901, 0.5022, 0.9985], ["S", 0.6893, 0.5028, 0.116], ["W", 0.0242, 0.3365, 0.0577], ["S", 0.6894, 0.0033, 0.9987], ["S", 0.6898, 0.0027, 0.1157], ["O", 0.2682, 0.1087, 0.4124], ["Ta", 0.4366, 0.0805, 0.3594], ["O", 0.823, 0.0727, 0.3494], ["O", 0.3623, 0.7656, 0.6369], ["O", 0.0916, 0.9882, 0.6005], ["O", 0.7518, 0.3507, 0.9123], ["O", 0.7956, 0.7539, 0.6585], ["O", 0.0877, 0.5279, 0.6793], ["O", 0.594, 0.2235, 0.8165], ["O", 0.2851, 0.7046, 0.4907], ["O", 0.6567, 0.9297, 0.6509], ["O", 0.7885, 0.1773, 0.5276], ["O", 0.9035, 0.2415, 0.8336], ["O", 0.176, 0.3577, 0.639], ["O", 0.1177, 0.8805, 0.7779], ["O", 0.11, 0.1577, 0.7994], ["O", 0.1958, 0.8548, 0.4425], ["O", 0.7007, 0.5097, 0.4344], ["Ta", 0.0919, 0.9531, 0.4414], ["O", 0.5606, 0.6688, 0.8435], ["Ta", 0.2397, 0.222, 0.3631], ["O", 0.2868, 0.4936, 0.8039], ["Ta", 0.737, 0.8629, 0.4841], ["Ta", 0.9287, 0.0972, 0.2874], ["Ta", 0.7572, 0.5911, 0.496], ["O", 0.9783, 0.7771, 0.3924], ["Ta", 0.1362, 0.728, 0.3757], ["O", 0.7592, 0.3933, 0.3444], ["Ta", 0.7229, 0.7704, 0.8128], ["Ta", 0.7883, 0.9053, 0.6933], ["O", 0.603, 0.4166, 0.7358], ["Ta", 0.4705, 0.4351, 0.5889], ["Ta", 0.6203, 0.4367, 0.3672], ["O", 0.0176, 0.3172, 0.7393], ["Ta", 0.185, 0.5029, 0.7501], ["O", 0.0864, 0.414, 0.4882], ["O", 0.5987, 0.119, 0.3247], ["O", 0.3264, 0.5693, 0.702], ["O", 0.0218, 0.6466, 0.3186], ["O", 0.6827, 0.7375, 0.7416], ["Ta", 0.804, 0.2389, 0.3451], ["O", 0.9193, 0.0583, 0.6462], ["Ta", 0.1608, 0.0583, 0.7545], ["O", 0.8571, 0.2561, 0.6322], ["O", 0.6014, 0.061, 0.5914], ["O", 0.8094, 0.9659, 0.8309], ["O", 0.8545, 0.2247, 0.2771], ["O", 0.9084, 0.0654, 0.2163], ["Ta", 0.0899, 0.597, 0.513], ["Ta", 0.9489, 0.2153, 0.4952], ["O", 0.6335, 0.6739, 0.5024], ["O", 0.3955, 0.5548, 0.5874], ["O", 0.6691, 0.08, 0.8817], ["O", 0.2265, 0.6183, 0.3777], ["O", 0.4215, 0.3912, 0.3644], ["O", 0.8731, 0.9007, 0.2959], ["O", 0.4648, 0.9748, 0.4124], ["O", 0.1599, 0.037, 0.5047], ["O", 0.1188, 0.2057, 0.3055], ["O", 0.3931, 0.0125, 0.52], ["Ta", 0.896, 0.3768, 0.6836], ["Ta", 0.5575, 0.2317, 0.7486], ["Ta", 0.4108, 0.8952, 0.4752], ["O", 0.0013, 0.3955, 0.3424], ["O", 0.3594, 0.153, 0.7608], ["O", 0.0086, 0.1868, 0.562], ["O", 0.7336, 0.8376, 0.4108], ["O", 0.1301, 0.7762, 0.5471], ["O", 0.7671, 0.0395, 0.74], ["Ta", 0.92, 0.127, 0.7852], ["O", 0.038, 0.5766, 0.4374], ["O", 0.6099, 0.4574, 0.5429], ["O", 0.1334, 0.63, 0.7743], ["O", 0.8842, 0.642, 0.7411], ["O", 0.7578, 0.2909, 0.7333], ["Ta", 0.2181, 0.9643, 0.5602], ["O", 0.3391, 0.9977, 0.6188], ["Ta", 0.123, 0.1684, 0.6239], ["O", 0.3161, 0.2496, 0.5893], ["O", 0.8912, 0.792, 0.4833], ["O", 0.9244, 0.045, 0.4694], ["Ta", 0.7728, 0.3079, 0.8507], ["O", 0.557, 0.3791, 0.2872], ["O", 0.1785, 0.1328, 0.6877], ["Ta", 0.786, 0.074, 0.5933], ["O", 0.7186, 0.6347, 0.3455], ["O", 0.0905, 0.7263, 0.8694], ["Ta", 0.8472, 0.8245, 0.3613], ["O", 0.8148, 0.4837, 0.6587], ["O", 0.0291, 0.0187, 0.383], ["O", 0.5626, 0.4816, 0.6481], ["O", 0.1284, 0.5409, 0.5766], ["O", 0.2718, 0.8903, 0.3446], ["O", 0.1739, 0.3246, 0.4054], ["O", 0.7727, 0.9261, 0.5547], ["Ta", 0.2514, 0.5602, 0.6312], ["O", 0.8901, 0.2693, 0.4229], ["Ta", 0.0035, 0.6849, 0.8056], ["O", 0.5827, 0.8984, 0.4857], ["O", 0.8522, 0.7178, 0.8328], ["O", 0.5375, 0.2498, 0.3964], ["Ta", 0.7404, 0.5811, 0.6949], ["O", 0.895, 0.5504, 0.5214], ["Ta", 0.4775, 0.9631, 0.6438], ["Ta", 0.0847, 0.4355, 0.406], ["O", 0.3381, 0.1533, 0.318], ["O", 0.5132, 0.0724, 0.7029], ["O", 0.8786, 0.4843, 0.8209], ["O", 0.9504, 0.9735, 0.7384], ["H", 0.6206, 0.3551, 0.2708], ["H", 0.4626, 0.2909, 0.2892], ["H", 0.8764, 0.1159, 0.1957], ["H", 0.9908, 0.55, 0.3098], ["H", 0.0578, 0.7128, 0.9036], ["H", 0.7119, 0.0256, 0.8696], ["H", 0.3786, 0.5434, 0.8211], ["H", 0.6625, 0.0701, 0.918]]}, "structure_after_r2scan": {"lattice_angstrom": [[10.97, 0.0, 0.0], [-5.485, 9.5, 0.0], [0.0, 0.0, 26.55]], "sites_fractional": [["W", 0.255, 0.7113, 0.0561], ["S", 0.9229, 0.3782, 0.9975], ["S", 0.9218, 0.3785, 0.1155], ["W", 0.421, 0.0441, 0.0567], ["S", 0.0878, 0.7111, 0.9971], ["S", 0.0881, 0.7114, 0.1151], ["W", 0.2553, 0.2116, 0.0561], ["S", 0.9214, 0.878, 0.9969], ["S", 0.9219, 0.8782, 0.1152], ["W", 0.4219, 0.545, 0.0562], ["S", 0.0888, 0.2119, 0.997], ["S", 0.0892, 0.2118, 0.1153], ["W", 0.5877, 0.8775, 0.0563], ["S", 0.255, 0.5446, 0.997], ["S", 0.2554, 0.5452, 0.1154], ["W", 0.5883, 0.3784, 0.0561], ["S", 0.2553, 0.0448, 0.9972], ["S", 0.2542, 0.0447, 0.1155], ["W", 0.7549, 0.7116, 0.0563], ["S", 0.4218, 0.3784, 0.997], ["S", 0.4217, 0.3783, 0.1152], ["W", 0.9226, 0.0451, 0.0561], ["S", 0.5884, 0.7116, 0.997], ["S", 0.5883, 0.7114, 0.1154], ["W", 0.7552, 0.2124, 0.0562], ["S", 0.4217, 0.8784, 0.9972], ["S", 0.4211, 0.8772, 0.1155], ["W", 0.9211, 0.5444, 0.0561], ["S", 0.5866, 0.2099, 0.9977], ["S", 0.5883, 0.2119, 0.1155], ["W", 0.0881, 0.8783, 0.0561], ["S", 0.7548, 0.5453, 0.9971], ["S", 0.7548, 0.5447, 0.1154], ["W", 0.0887, 0.3783, 0.0565], ["S", 0.7551, 0.0451, 0.9973], ["S", 0.7551, 0.0453, 0.1148], ["O", 0.2405, 0.0776, 0.4059], ["Ta", 0.4183, 0.062, 0.3601], ["O", 0.8071, 0.0486, 0.352], ["O", 0.3462, 0.7516, 0.6351], ["O", 0.0493, 0.9641, 0.5949], ["O", 0.753, 0.3617, 0.9117], ["O", 0.738, 0.7321, 0.6689], ["O", 0.0786, 0.5212, 0.6771], ["O", 0.5775, 0.2343, 0.815], ["O", 0.2641, 0.6805, 0.4929], ["O", 0.6283, 0.9286, 0.6561], ["O", 0.7512, 0.1667, 0.5304], ["O", 0.8947, 0.2528, 0.8355], ["O", 0.1541, 0.338, 0.6362], ["O", 0.0988, 0.876, 0.77], ["O", 0.0971, 0.1652, 0.7949], ["O", 0.1834, 0.8311, 0.4423], ["O", 0.6872, 0.4954, 0.4336], ["Ta", 0.063, 0.9151, 0.4443], ["O", 0.5548, 0.6833, 0.8577], ["Ta", 0.2427, 0.218, 0.364], ["O", 0.2641, 0.4985, 0.805], ["Ta", 0.7014, 0.8404, 0.4867], ["Ta", 0.9179, 0.0797, 0.2896], ["Ta", 0.7383, 0.5665, 0.497], ["O", 0.967, 0.754, 0.386], ["Ta", 0.1194, 0.704, 0.3736], ["O", 0.7523, 0.3749, 0.3475], ["Ta", 0.7035, 0.7816, 0.82], ["Ta", 0.7536, 0.9017, 0.7012], ["O", 0.5731, 0.4167, 0.7325], ["Ta", 0.442, 0.3977, 0.5821], ["Ta", 0.6145, 0.4221, 0.3665], ["O", 0.9961, 0.3207, 0.7399], ["Ta", 0.1663, 0.5023, 0.7487], ["O", 0.0618, 0.3925, 0.4903], ["O", 0.5843, 0.0991, 0.3278], ["O", 0.3103, 0.5508, 0.7008], ["O", 0.0262, 0.6147, 0.3141], ["O", 0.6363, 0.7714, 0.7534], ["Ta", 0.7871, 0.2139, 0.3484], ["O", 0.8869, 0.041, 0.6476], ["Ta", 0.1385, 0.0549, 0.7504], ["O", 0.836, 0.2476, 0.633], ["O", 0.569, 0.0536, 0.5947], ["O", 0.7977, 0.979, 0.8357], ["O", 0.8418, 0.206, 0.2809], ["O", 0.9181, 0.0598, 0.2194], ["Ta", 0.0727, 0.5803, 0.5155], ["Ta", 0.9038, 0.1979, 0.4948], ["O", 0.6347, 0.661, 0.5152], ["O", 0.3787, 0.5285, 0.5871], ["O", 0.6452, 0.0844, 0.8768], ["O", 0.2169, 0.5984, 0.3822], ["O", 0.4173, 0.3865, 0.3623], ["O", 0.8542, 0.8813, 0.2999], ["O", 0.4509, 0.9667, 0.4159], ["O", 0.1425, 0.0226, 0.5017], ["O", 0.1049, 0.182, 0.3113], ["O", 0.3695, 0.9966, 0.5216], ["Ta", 0.8823, 0.3773, 0.6812], ["Ta", 0.5351, 0.2323, 0.7477], ["Ta", 0.377, 0.8758, 0.4761], ["O", 0.9896, 0.3677, 0.3485], ["O", 0.3369, 0.1563, 0.7578], ["O", 0.9672, 0.1655, 0.5634], ["O", 0.6952, 0.7965, 0.4151], ["O", 0.1097, 0.7641, 0.546], ["O", 0.7569, 0.0601, 0.7417], ["Ta", 0.9067, 0.1335, 0.7878], ["O", 0.0205, 0.5576, 0.4376], ["O", 0.5715, 0.4143, 0.5324], ["O", 0.117, 0.6337, 0.7685], ["O", 0.8578, 0.6257, 0.7365], ["O", 0.7357, 0.303, 0.7284], ["Ta", 0.193, 0.9523, 0.562], ["O", 0.3014, 0.9753, 0.6222], ["Ta", 0.0827, 0.147, 0.6196], ["O", 0.28, 0.2146, 0.5844], ["O", 0.8819, 0.7701, 0.4793], ["O", 0.8726, 0.0205, 0.4756], ["Ta", 0.7588, 0.3126, 0.85], ["O", 0.5562, 0.3623, 0.2868], ["O", 0.1437, 0.1067, 0.6828], ["Ta", 0.7535, 0.0601, 0.596], ["O", 0.7074, 0.6155, 0.3445], ["O", 0.0767, 0.735, 0.8624], ["Ta", 0.8242, 0.806, 0.3651], ["O", 0.816, 0.4903, 0.6492], ["O", 0.98, 0.9795, 0.3965], ["O", 0.5488, 0.4391, 0.6378], ["O", 0.1124, 0.5268, 0.5778], ["O", 0.2589, 0.8681, 0.3446], ["O", 0.1663, 0.3065, 0.4089], ["O", 0.7288, 0.9086, 0.5587], ["Ta", 0.2441, 0.547, 0.6309], ["O", 0.8645, 0.2464, 0.426], ["Ta", 0.9822, 0.6845, 0.8003], ["O", 0.5457, 0.8653, 0.4862], ["O", 0.8352, 0.7218, 0.8257], ["O", 0.5175, 0.2337, 0.3963], ["Ta", 0.7174, 0.5568, 0.6887], ["O", 0.8743, 0.5283, 0.5241], ["Ta", 0.4499, 0.9518, 0.6466], ["Ta", 0.0787, 0.4206, 0.4103], ["O", 0.3329, 0.1429, 0.3164], ["O", 0.4893, 0.0673, 0.7047], ["O", 0.8646, 0.487, 0.8181], ["O", 0.9207, 0.9663, 0.7424], ["H", 0.6199, 0.3402, 0.2694], ["H", 0.4613, 0.2741, 0.2879], ["H", 0.8559, 0.0509, 0.1921], ["H", 0.9837, 0.514, 0.3092], ["H", 0.0609, 0.7154, 0.8979], ["H", 0.697, 0.034, 0.8709], ["H", 0.3465, 0.5421, 0.8268], ["H", 0.6129, 0.0693, 0.9113]]}, "definitions": "The barrier for holes is the channel's valence edge less the insulator's, and that for electrons is the insulator's conduction edge less the channel's. By our own rule, the glass's valence edge passes over one filled level for every 20 anions, which in oxides usually puts it 0.2 to 0.7 eV under the highest, and with nitrogen can put it further. Its conduction edge passes over up to as many empty levels that are spread over fewer than ten atoms.", "run_times": ["r²SCAN and HSE06 on the channel in our DFT code, 2 runs (3 to 12 atoms): 22 to 28 s each on 16 vCPUs (AMD EPYC, Intel Xeon).", "melt, quench and vibrations of the glass with PET-MAD, 6 runs (98 atoms): 900 to 1,981 s each on 4 vCPUs (AMD EPYC, Intel Xeon).", "r²SCAN relaxation of the glass in our DFT code, 6 runs (98 atoms): 135 to 507 s each on 16 vCPUs (AMD EPYC, Intel Xeon).", "levels of the glass in our DFT code, once with HSE06 and twice with dielectric-dependent PBE0, 6 runs (98 atoms): 205 to 414 s each on 16 vCPUs (AMD EPYC).", "melt and quench of the film with PET-MAD, 16 runs (117 atoms): 723 to 2,313 s each on 4 vCPUs (AMD EPYC, Intel Xeon).", "relaxation of the sheet on the film with PET-MAD and D3, 16 runs (153 atoms): 281 to 653 s each on 4 vCPUs (AMD EPYC, Intel Xeon).", "r²SCAN+rVV10 relaxation of the stack in our DFT code, 16 runs (153 atoms): 56 to 257 s each on 16 vCPUs (AMD EPYC, Intel Xeon)."]}